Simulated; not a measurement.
{"material": "amorphous Hf₀.₇B₀.₃O₁.₈₅ on monolayer WSe₂", "family": "amorphous insulators on monolayer channels", "design": {"channel": "WSe2", "host": "Hf", "guest": "B", "share": 0.3, "nitrogen": 0}, "what": "one periodic stack of amorphous Hf₀.₇B₀.₃O₁.₈₅ and monolayer WSe₂, with two interfaces", "formula": "Hf32W12B14H8O89Se24", "method": "A stack is periodic, with one perfect trigonal prismatic sheet of 12 formula units between the two faces of a film of the insulator. The film was melted and quenched alone by the learned potential PET-MAD, with every mass set to 25 u, and four hydrogens on each face, which extra anions balance (two H₂O in an oxide). Restraints kept it within 21 Å, the anions apart, and each hydrogen on an anion near its face. That potential, with D3's dispersion, laid the sheet on the film and set the stack's height. Then r²SCAN+rVV10 relaxed its atoms for up to about eight steps at Γ, and r²SCAN at one other k-point lined up the sheet and the film's middle by the potentials at their atoms. The insulator's edges are medians over 6 cells of the glass alone, which PET-MAD quenched and r²SCAN relaxed. They are from PBE0 with 1/ε∞ of exact exchange, in one snapshot of PET-MAD's zero-point and 300 K vibrations. The sheet is cut from the 2H crystal, as r²SCAN+rVV10 relaxes that. Its edges are the free sheet's in HSE06, each moved as spin–orbit coupling moves r²SCAN's. The code is our DFT code, but for the crystal, the spin–orbit shifts and the glass's ε∞, which are VASP's.", "check_against_measurements": {"summary": "This method failed its check, against 20 barriers for holes by photoemission on MoS₂ and WS₂ of one or more layers. A change of insulator was 1.31 eV off (root mean square), where 0.5 was allowed and predicting no change gives 1.28. The values were 1.0 eV off, and the worst, one each of TiO₂ and ZnO, 2.5 eV. Three changes of channel on silica were 0.95 eV off, against 0.57. Six conduction edges by internal photoemission were from 0.4 eV too low to 1.4 eV too high. These figures are from before hydrogen was tethered to the anions in the melt. The channel's gap, which the barrier for electrons subtracts, is unchecked, as are the density, the permittivity and the bonds.", "properties": {}}, "caveats": ["The barriers rest on the dipoles of the film's faces, which the potential and the assumed amount of hydrogen set, and the standard errors leave that out. The potential feels no long-range field, and nothing keeps a film unpolarised. So a stack's barriers are for the film's middle, between faces whose own can differ by 2 eV. An insulator that is grown on a sheet may meet it quite differently, and its screening of the sheet's gap isn't included.", "A stack has a gap if r²SCAN gives it over 0.3 eV at its one k-point. The others are averaged in, and the mean is unsound if they are the majority.", "By our own rule, a cell is partly crystallised if its cations' strongest Bragg peak is over half a perfect crystal's. Glassy ones have 0.15 to 0.4 of it, and some lie between.", "The hybrid's gaps of these glasses can miss those of real films by about 2 eV either way. Silica's is 9.9 eV against a measured 8.9 (Afanas'ev and Stesmans, 2000).", "The quick quench leaves defects in some films, such as molecules of water, or silicon with under four anions."], "this_stack": {"electron_barrier_ev": 1.261, "hole_barrier_ev": 3.789, "r2scan_gap_at_one_k_point_ev": 2.273}, "mean_of_all_stacks": {"electron_barrier_ev": 1.556, "hole_barrier_ev": 3.497, "percent_with_a_gap": 100.0}, "partly_crystallised": false, "strongest_bragg_peak_of_the_cations": 0.223, "closest_pair_across_without_hydrogen": {"atoms": "Se–O", "angstrom": 2.9}, "hydrogens_on_no_anion": 0, "quench_ps": 13.8, "structure_from_learned_potential": {"lattice_angstrom": [[11.424, 0.0, 0.0], [-5.712, 9.894, 0.0], [0.0, 0.0, 25.587]], "sites_fractional": [["W", 0.158, 0.6601, 0.0604], ["Se", 0.8244, 0.3278, 0.9946], ["Se", 0.8261, 0.3272, 0.1248], ["W", 0.3261, 0.9951, 0.0601], ["Se", 0.992, 0.6602, 0.9952], ["Se", 0.9916, 0.6609, 0.1253], ["W", 0.1587, 0.16, 0.0594], ["Se", 0.8252, 0.8265, 0.9951], ["Se", 0.8264, 0.8293, 0.1248], ["W", 0.3255, 0.4951, 0.0608], ["Se", 0.9924, 0.1609, 0.994], ["Se", 0.9923, 0.1624, 0.1222], ["W", 0.4925, 0.8277, 0.0606], ["Se", 0.1606, 0.4956, 0.9947], ["Se", 0.1572, 0.493, 0.1252], ["W", 0.4932, 0.3276, 0.0608], ["Se", 0.1592, 0.9936, 0.9946], ["Se", 0.159, 0.9945, 0.1246], ["W", 0.6591, 0.6607, 0.0608], ["Se", 0.3263, 0.3284, 0.9965], ["Se", 0.3243, 0.3265, 0.1253], ["W", 0.8251, 0.9943, 0.0593], ["Se", 0.4928, 0.6604, 0.9962], ["Se", 0.4926, 0.6614, 0.1257], ["W", 0.6586, 0.161, 0.06], ["Se", 0.3249, 0.8274, 0.9961], ["Se", 0.3254, 0.8278, 0.1253], ["W", 0.8253, 0.494, 0.0603], ["Se", 0.4925, 0.1617, 0.995], ["Se", 0.4926, 0.1607, 0.1253], ["W", 0.9924, 0.8273, 0.06], ["Se", 0.6588, 0.4942, 0.9956], ["Se", 0.6593, 0.4945, 0.1259], ["W", 0.9921, 0.329, 0.0588], ["Se", 0.6578, 0.9938, 0.9949], ["Se", 0.6603, 0.9952, 0.1251], ["O", 0.9972, 0.9686, 0.7725], ["O", 0.9985, 0.9369, 0.3406], ["O", 0.5945, 0.4009, 0.6689], ["O", 0.5234, 0.2686, 0.5135], ["Hf", 0.1745, 0.0562, 0.741], ["O", 0.3335, 0.7467, 0.5857], ["O", 0.8503, 0.1147, 0.7445], ["Hf", 0.5707, 0.1094, 0.806], ["O", 0.8903, 0.076, 0.5901], ["O", 0.4006, 0.0431, 0.8505], ["B", 0.2613, 0.6082, 0.5817], ["O", 0.2512, 0.1174, 0.3474], ["O", 0.803, 0.8175, 0.5507], ["Hf", 0.9629, 0.4557, 0.5284], ["O", 0.4523, 0.7794, 0.8917], ["Hf", 0.6542, 0.2419, 0.476], ["O", 0.0597, 0.6951, 0.2926], ["O", 0.1557, 0.1854, 0.4371], ["O", 0.8973, 0.1938, 0.4359], ["O", 0.4952, 0.5979, 0.7922], ["Hf", 0.8459, 0.1294, 0.6608], ["O", 0.6819, 0.5451, 0.4037], ["O", 0.1207, 0.5479, 0.5859], ["Hf", 0.114, 0.6714, 0.4264], ["O", 0.263, 0.8121, 0.476], ["Hf", 0.4082, 0.2978, 0.3234], ["Hf", 0.7752, 0.4577, 0.3445], ["O", 0.1879, 0.6393, 0.6924], ["O", 0.4927, 0.2454, 0.8063], ["Hf", 0.2197, 0.5013, 0.7486], ["Hf", 0.498, 0.7699, 0.8211], ["Hf", 0.662, 0.3663, 0.7322], ["Hf", 0.0051, 0.4929, 0.6607], ["B", 0.3693, 0.0715, 0.2567], ["O", 0.2599, 0.9435, 0.2653], ["Hf", 0.8133, 0.9116, 0.7545], ["O", 0.4934, 0.9196, 0.7795], ["O", 0.6773, 0.1286, 0.6555], ["Hf", 0.9455, 0.2702, 0.3037], ["O", 0.3024, 0.6624, 0.2782], ["B", 0.4024, 0.0151, 0.5911], ["B", 0.6069, 0.6043, 0.7668], ["O", 0.3072, 0.4978, 0.4165], ["O", 0.8174, 0.9376, 0.6754], ["O", 0.0821, 0.1871, 0.2848], ["Hf", 0.1217, 0.3465, 0.436], ["O", 0.0524, 0.311, 0.5159], ["O", 0.0988, 0.3688, 0.3564], ["O", 0.2663, 0.943, 0.5768], ["Hf", 0.8821, 0.1385, 0.5172], ["O", 0.5076, 0.8136, 0.5223], ["Hf", 0.2917, 0.5341, 0.3343], ["O", 0.2057, 0.6425, 0.3694], ["O", 0.6491, 0.7138, 0.2427], ["O", 0.487, 0.1677, 0.423], ["Hf", 0.4187, 0.4355, 0.5675], ["B", 0.741, 0.8162, 0.5066], ["O", 0.9947, 0.8392, 0.4544], ["B", 0.003, 0.1388, 0.2393], ["B", 0.3754, 0.1353, 0.8287], ["B", 0.8172, 0.2042, 0.3971], ["B", 0.5602, 0.0721, 0.6836], ["O", 0.2107, 0.8744, 0.3819], ["O", 0.3238, 0.5359, 0.5756], ["O", 0.0146, 0.0388, 0.2161], ["O", 0.613, 0.5354, 0.5793], ["O", 0.8764, 0.4748, 0.5979], ["O", 0.9876, 0.317, 0.6524], ["B", 0.9473, 0.6994, 0.28], ["O", 0.0208, 0.415, 0.7478], ["Hf", 0.2476, 0.1133, 0.6026], ["O", 0.5552, 0.15, 0.7254], ["O", 0.2615, 0.1417, 0.8181], ["Hf", 0.8283, 0.6294, 0.459], ["O", 0.8418, 0.4816, 0.6981], ["Hf", 0.3903, 0.9679, 0.4268], ["O", 0.4893, 0.6841, 0.3585], ["O", 0.7613, 0.2861, 0.4044], ["B", 0.496, 0.7936, 0.3846], ["Hf", 0.1129, 0.0007, 0.4022], ["Hf", 0.7475, 0.5329, 0.6258], ["O", 0.8074, 0.1415, 0.3507], ["O", 0.3111, 0.682, 0.7823], ["O", 0.2312, 0.922, 0.7424], ["O", 0.7048, 0.7101, 0.7423], ["O", 0.8764, 0.7252, 0.6399], ["O", 0.7333, 0.9324, 0.4913], ["O", 0.7477, 0.3037, 0.792], ["O", 0.0013, 0.3065, 0.8624], ["O", 0.428, 0.1247, 0.62], ["O", 0.7258, 0.1086, 0.8441], ["O", 0.5954, 0.3407, 0.3147], ["O", 0.0711, 0.9739, 0.5617], ["Hf", 0.3745, 0.2468, 0.4655], ["Hf", 0.5176, 0.5669, 0.4252], ["O", 0.0713, 0.4957, 0.4591], ["O", 0.5971, 0.4794, 0.7713], ["O", 0.8822, 0.3983, 0.3034], ["O", 0.4438, 0.4549, 0.4896], ["O", 0.7908, 0.4481, 0.4897], ["O", 0.3255, 0.4634, 0.6966], ["Hf", 0.2506, 0.7836, 0.311], ["O", 0.4896, 0.9781, 0.5716], ["O", 0.2568, 0.0306, 0.4667], ["B", 0.5853, 0.8951, 0.4787], ["O", 0.3159, 0.2614, 0.7264], ["O", 0.9273, 0.6014, 0.3992], ["Hf", 0.32, 0.8207, 0.7266], ["O", 0.9712, 0.8102, 0.2475], ["O", 0.3353, 0.1707, 0.2536], ["O", 0.3709, 0.4364, 0.2997], ["O", 0.1103, 0.0381, 0.6639], ["Hf", 0.1324, 0.8669, 0.515], ["O", 0.0086, 0.6615, 0.5087], ["O", 0.431, 0.3645, 0.3986], ["O", 0.575, 0.0149, 0.4665], ["O", 0.2899, 0.2369, 0.5413], ["O", 0.4958, 0.0887, 0.2578], ["Hf", 0.9152, 0.9016, 0.6144], ["O", 0.6977, 0.8771, 0.8176], ["O", 0.5438, 0.8, 0.4343], ["O", 0.3236, 0.3088, 0.635], ["O", 0.4455, 0.8744, 0.3674], ["B", 0.3238, 0.3461, 0.6857], ["O", 0.4624, 0.9401, 0.6779], ["O", 0.2283, 0.3829, 0.8015], ["O", 0.4347, 0.4063, 0.8788], ["Hf", 0.8989, 0.2669, 0.7976], ["O", 0.7948, 0.244, 0.5299], ["O", 0.9189, 0.1896, 0.2311], ["Hf", 0.3942, 0.3689, 0.8063], ["O", 0.6946, 0.7059, 0.4736], ["Hf", 0.1173, 0.0203, 0.2794], ["B", 0.4438, 0.8439, 0.5594], ["O", 0.8214, 0.6113, 0.2955], ["H", 0.8883, 0.8098, 0.2387], ["H", 0.6506, 0.6528, 0.2684], ["H", 0.5644, 0.182, 0.2642], ["H", 0.5695, 0.719, 0.2512], ["H", 0.3995, 0.8022, 0.9145], ["H", 0.0967, 0.3371, 0.86], ["H", 0.4001, 0.3848, 0.9139], ["H", 0.725, 0.0217, 0.8454]]}, "structure_after_r2scan": {"lattice_angstrom": [[11.424, 0.0, 0.0], [-5.712, 9.894, 0.0], [0.0, 0.0, 25.587]], "sites_fractional": [["W", 0.1911, 0.6846, 0.0625], ["Se", 0.8577, 0.3524, 0.9963], ["Se", 0.8595, 0.3523, 0.1271], ["W", 0.3588, 0.0207, 0.0625], ["Se", 0.0253, 0.6853, 0.9969], ["Se", 0.0249, 0.6855, 0.1276], ["W", 0.1915, 0.1843, 0.0618], ["Se", 0.8585, 0.8515, 0.9966], ["Se", 0.8581, 0.8523, 0.1265], ["W", 0.3583, 0.5204, 0.0628], ["Se", 0.0259, 0.186, 0.9959], ["Se", 0.0263, 0.1883, 0.1249], ["W", 0.5268, 0.8527, 0.0625], ["Se", 0.1937, 0.5208, 0.9963], ["Se", 0.1907, 0.5183, 0.1279], ["W", 0.5273, 0.3531, 0.0628], ["Se", 0.1923, 0.0186, 0.9965], ["Se", 0.1917, 0.0188, 0.1276], ["W", 0.6918, 0.6846, 0.0623], ["Se", 0.3594, 0.3532, 0.9989], ["Se", 0.3582, 0.3519, 0.1277], ["W", 0.8585, 0.0193, 0.0614], ["Se", 0.5258, 0.6852, 0.9974], ["Se", 0.526, 0.6859, 0.128], ["W", 0.6921, 0.1851, 0.062], ["Se", 0.3583, 0.8531, 0.9986], ["Se", 0.3589, 0.8527, 0.1276], ["W", 0.8582, 0.5189, 0.0621], ["Se", 0.5257, 0.1864, 0.997], ["Se", 0.5266, 0.1862, 0.1278], ["W", 0.0259, 0.8524, 0.062], ["Se", 0.692, 0.5188, 0.9968], ["Se", 0.693, 0.5196, 0.1282], ["W", 0.0262, 0.3542, 0.0609], ["Se", 0.6913, 0.0186, 0.9964], ["Se", 0.6934, 0.0193, 0.1276], ["O", 0.9848, 0.9526, 0.7711], ["O", 0.9887, 0.9322, 0.3404], ["O", 0.5808, 0.397, 0.6683], ["O", 0.514, 0.2646, 0.5135], ["Hf", 0.162, 0.047, 0.7402], ["O", 0.3257, 0.7402, 0.5857], ["O", 0.8524, 0.1131, 0.7432], ["Hf", 0.5621, 0.1049, 0.805], ["O", 0.8816, 0.0693, 0.5899], ["O", 0.3923, 0.0406, 0.8491], ["B", 0.2543, 0.6012, 0.5816], ["O", 0.2453, 0.1091, 0.3487], ["O", 0.7958, 0.8117, 0.549], ["Hf", 0.9551, 0.448, 0.5282], ["O", 0.4448, 0.7795, 0.8906], ["Hf", 0.6442, 0.235, 0.477], ["O", 0.0503, 0.6871, 0.2958], ["O", 0.1449, 0.1781, 0.4371], ["O", 0.886, 0.186, 0.4365], ["O", 0.4837, 0.5926, 0.7921], ["Hf", 0.8385, 0.1232, 0.6604], ["O", 0.6716, 0.532, 0.4052], ["O", 0.1136, 0.5399, 0.5852], ["Hf", 0.1056, 0.6654, 0.4259], ["O", 0.2544, 0.8061, 0.4759], ["Hf", 0.399, 0.29, 0.3226], ["Hf", 0.7654, 0.4479, 0.3457], ["O", 0.1794, 0.6345, 0.6908], ["O", 0.4809, 0.2391, 0.802], ["Hf", 0.2096, 0.4966, 0.7471], ["Hf", 0.4869, 0.765, 0.8209], ["Hf", 0.6467, 0.3589, 0.7313], ["Hf", 0.9949, 0.4859, 0.6609], ["B", 0.3595, 0.0627, 0.2573], ["O", 0.2493, 0.9349, 0.2656], ["Hf", 0.8037, 0.9051, 0.7531], ["O", 0.484, 0.9155, 0.7783], ["O", 0.6703, 0.1232, 0.6553], ["Hf", 0.9335, 0.2596, 0.3033], ["O", 0.2864, 0.6504, 0.2777], ["B", 0.3926, 0.0086, 0.5908], ["B", 0.5946, 0.5988, 0.7662], ["O", 0.2969, 0.4884, 0.4161], ["O", 0.8049, 0.9292, 0.6741], ["O", 0.0742, 0.1813, 0.2843], ["Hf", 0.1122, 0.341, 0.4349], ["O", 0.044, 0.3043, 0.5158], ["O", 0.0881, 0.3609, 0.356], ["O", 0.2564, 0.9367, 0.5765], ["Hf", 0.8748, 0.132, 0.5167], ["O", 0.4999, 0.8074, 0.5222], ["Hf", 0.2811, 0.5254, 0.3331], ["O", 0.2012, 0.6372, 0.3705], ["O", 0.6972, 0.7248, 0.2418], ["O", 0.4775, 0.1612, 0.4236], ["Hf", 0.4122, 0.4286, 0.5663], ["B", 0.7318, 0.8096, 0.5051], ["O", 0.986, 0.831, 0.454], ["B", 0.9912, 0.1288, 0.2394], ["B", 0.3648, 0.1297, 0.8261], ["B", 0.806, 0.1958, 0.3974], ["B", 0.5517, 0.0654, 0.6826], ["O", 0.2005, 0.8663, 0.3822], ["O", 0.3187, 0.5303, 0.5758], ["O", 0.0037, 0.0286, 0.2167], ["O", 0.608, 0.5291, 0.5772], ["O", 0.8691, 0.4702, 0.5974], ["O", 0.9788, 0.3112, 0.6505], ["B", 0.9391, 0.6923, 0.282], ["O", 0.0098, 0.4112, 0.7439], ["Hf", 0.2371, 0.1072, 0.602], ["O", 0.5442, 0.1422, 0.7239], ["O", 0.2498, 0.1337, 0.8155], ["Hf", 0.8188, 0.621, 0.4597], ["O", 0.8274, 0.4727, 0.6967], ["Hf", 0.3808, 0.9611, 0.4265], ["O", 0.4776, 0.6757, 0.3584], ["O", 0.75, 0.2777, 0.405], ["B", 0.4847, 0.7857, 0.3842], ["Hf", 0.1032, 0.9938, 0.4013], ["Hf", 0.7387, 0.5258, 0.6256], ["O", 0.7971, 0.1331, 0.3513], ["O", 0.3022, 0.6766, 0.7811], ["O", 0.2231, 0.9168, 0.7391], ["O", 0.6917, 0.7034, 0.7408], ["O", 0.8667, 0.7189, 0.6389], ["O", 0.7238, 0.9259, 0.4905], ["O", 0.7379, 0.2984, 0.7892], ["O", 0.9923, 0.3321, 0.8599], ["O", 0.4183, 0.1182, 0.62], ["O", 0.7207, 0.1042, 0.8407], ["O", 0.5861, 0.3329, 0.3154], ["O", 0.0621, 0.9676, 0.5613], ["Hf", 0.3639, 0.2394, 0.4644], ["Hf", 0.508, 0.5586, 0.4242], ["O", 0.0611, 0.4883, 0.4586], ["O", 0.5856, 0.4743, 0.7708], ["O", 0.8735, 0.3902, 0.3049], ["O", 0.4341, 0.4486, 0.4889], ["O", 0.7822, 0.4396, 0.4902], ["O", 0.3185, 0.4583, 0.6965], ["Hf", 0.242, 0.7762, 0.3107], ["O", 0.4797, 0.9719, 0.5708], ["O", 0.2476, 0.0235, 0.4665], ["B", 0.5762, 0.8885, 0.4781], ["O", 0.3025, 0.2531, 0.7248], ["O", 0.9172, 0.5924, 0.4002], ["Hf", 0.3119, 0.8151, 0.7254], ["O", 0.9633, 0.8016, 0.2492], ["O", 0.3261, 0.1623, 0.254], ["O", 0.3622, 0.429, 0.2995], ["O", 0.0984, 0.0332, 0.663], ["Hf", 0.1229, 0.8602, 0.5145], ["O", 0.9995, 0.6541, 0.5088], ["O", 0.4217, 0.3574, 0.398], ["O", 0.5648, 0.0078, 0.4663], ["O", 0.2808, 0.2297, 0.5406], ["O", 0.485, 0.0777, 0.2595], ["Hf", 0.9054, 0.8957, 0.6134], ["O", 0.6863, 0.8721, 0.815], ["O", 0.533, 0.7934, 0.4339], ["O", 0.3147, 0.3034, 0.634], ["O", 0.4359, 0.8677, 0.3667], ["B", 0.3145, 0.3401, 0.6847], ["O", 0.4553, 0.9328, 0.6767], ["O", 0.2129, 0.3741, 0.7989], ["O", 0.416, 0.3895, 0.8765], ["Hf", 0.8908, 0.2659, 0.796], ["O", 0.786, 0.2354, 0.5302], ["O", 0.903, 0.1748, 0.232], ["Hf", 0.3807, 0.3623, 0.8042], ["O", 0.6846, 0.6992, 0.4722], ["Hf", 0.1071, 0.0116, 0.2784], ["B", 0.4353, 0.8375, 0.559], ["O", 0.8126, 0.6038, 0.2976], ["H", 0.8787, 0.7994, 0.2397], ["H", 0.6896, 0.6569, 0.2665], ["H", 0.5556, 0.1712, 0.2637], ["H", 0.6184, 0.7335, 0.2462], ["H", 0.4071, 0.8042, 0.9196], ["H", 0.0844, 0.3555, 0.8664], ["H", 0.3956, 0.3752, 0.9134], ["H", 0.7173, 0.0157, 0.8422]]}, "definitions": "The barrier for holes is the channel's valence edge less the insulator's, and that for electrons is the insulator's conduction edge less the channel's. By our own rule, the glass's valence edge passes over one filled level for every 20 anions, which in oxides usually puts it 0.2 to 0.7 eV under the highest, and with nitrogen can put it further. Its conduction edge passes over up to as many empty levels that are spread over fewer than ten atoms.", "run_times": ["r²SCAN and HSE06 on the channel in our DFT code, 2 runs (3 to 12 atoms): 24 to 45 s each on 16 vCPUs (AMD EPYC, Intel Xeon).", "melt, quench and vibrations of the glass with PET-MAD, 6 runs (114 atoms): 2,538 to 2,713 s each on 4 vCPUs (AMD EPYC).", "r²SCAN relaxation of the glass in our DFT code, 6 runs (114 atoms): 170 to 969 s each on 16 vCPUs (AMD EPYC, Intel Xeon).", "levels of the glass in our DFT code, once with HSE06 and twice with dielectric-dependent PBE0, 6 runs (114 atoms): 505 to 909 s each on 16 vCPUs (AMD EPYC, Intel Xeon).", "melt and quench of the film with PET-MAD, 16 runs (143 atoms): 2,099 to 2,759 s each on 4 vCPUs (AMD EPYC).", "relaxation of the sheet on the film with PET-MAD and D3, 16 runs (179 atoms): 391 to 828 s each on 4 vCPUs (AMD EPYC, Intel Xeon).", "r²SCAN+rVV10 relaxation of the stack in our DFT code, 16 runs (179 atoms): 109 to 521 s each on 16 vCPUs (AMD EPYC, Intel Xeon)."]}